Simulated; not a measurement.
{"formula": "HfPt5As", "space_group": "P4/mmm", "property": "optical response and colour of a metal", "method": {"name": "r²SCAN", "program": "dft", "known_error": "In our tests on 21 metals, its reflectance near 633 nm missed the measured one by 4 percentage points in the median, but by 19 to 28 in copper, TiN and AuAl₂, and in an earlier test by 38 in VN."}, "notes": ["The spectrum is that of independent particles, without local fields or spin–orbit coupling. The free electrons' damping isn't calculated, but taken as 0.1 eV. The transitions between bands are smeared by 0.1 eV, and their lifetimes, which would smooth peaks and dips, are left out.", "A reflectance is a flat surface's at normal incidence, and the colour is that of its mirror reflection in daylight. They and ε are means over polarisations. The film is free-standing and has that mean ε, and the sunlight is AM1.5G. The sphere is far smaller than the wavelength, and a value for a range is a mean over photon energy.", "The lowest plasmon is taken as the first energy at which ε₁ rises through zero with an ε₂ under 2, or under 5 if that zero is sharp. The strongest peak of energy loss can lie far higher. Over 8 eV ε₁ often grazes zero, so the plasmon can be many eV wide, and another zero could have counted. Its energy hasn't been tested against measurement."], "values": {"unscreened_plasma_energy_of_free_electrons_eV": 2.77, "least_unscreened_plasma_energy_over_polarisations_eV": 2.44, "polarisation_of_plasmon_and_onset": "across c", "lowest_plasmon_eV": 21.13, "interband_onset_eV": null, "reflectance_percent": {"450 nm": 62, "550 nm": 55, "633 nm": 53, "650 nm": 53}, "permittivity_at_633_nm": {"ε1": 13, "ε2": 26}, "interband_ε2": {"0.5 eV": 75, "0.75 eV": 43, "1 eV": 29, "1.25 eV": 22, "1.5 eV": 24, "2 eV": 26, "3 eV": 20, "5 eV": 11}, "colour_CIELAB": {"L*": 79, "a*": 1, "b*": -5, "C*": 6}, "sunlight_absorbed_by_an_opaque_piece_percent": 44, "daylight_through_a_10_nm_film_percent": 15, "width_of_hyperbolic_range_eV": 0.0, "absorption_of_a_small_sphere_in_water_um2_per_um3": {"400 to 700 nm": 8.9, "700 to 1350 nm": 3.9}, "mean_interband_ε2_from_800_to_2500_nm": 36}, "structure": {"cell": {"a": 4.018, "c": 7.172}, "sites": [["Hf", "1a", 0, 0, 0], ["Pt", "1c", 0.5, 0.5, 0], ["Pt", "4i", 0, 0.5, 0.2774], ["As", "1d", 0.5, 0.5, 0.5]], "relaxed_in": "r²SCAN", "starting_structure": "a calculated one, made by putting other elements into a structure from the Materials Project or the Crystallography Open Database and relaxing it with the learned potential PET-OMat"}, "ground_state": {"method": "r²SCAN", "program": "dft", "energy_above_hull_meV_per_atom": 30, "magnetic_order": "none"}, "notes_on_the_results": {"notes": ["The free electrons' plasma energy is 2.77 eV (2.9 across c and 2.4 along c). The plasmon is given for light polarised across c, where the crystal conducts best. That polarisation's ε₁ first rises through zero at 0.33 eV, but with an ε₂ of 51 that is too damped to count as a plasmon. The lowest zero that is sharp, or has little loss, is the plasmon at 21.13 eV.", "Up to 8 eV, the mean ε₂ of the transitions between bands has local peaks of 77 at 0.5 eV and 33 at 2.6 eV. For light polarised across c, the ε₂ of the transitions between bands is already over 1 at 0.3 eV, the lowest energy that is looked at, so no onset is given. A clear window, in which it stays under 1 just above the plasmon, is looked for only where the plasmon lies under 5 eV.", "The absorption of a small sphere of it in water has no strong, clear peak between 0.5 and 5 eV, but rises to 44 μm² per μm³ by 5 eV. The sphere's plasmon needs ε₁ near −3.5 and a small ε₂.", "From 4.70 eV to 5.72 eV, ε₁ is negative for one polarisation and positive for another, and that is the widest of several such stretches. But to count as hyperbolic it has to be larger in size than ε₂ in both, and no such range is 0.05 eV wide. Within that stretch it comes nearest at 5.12 eV, where ε is −2.1 + 11i across c and 2.0 + 10i along c."]}, "run_times": {"this_property": ["r²SCAN single point with independent-particle optics (7 atoms, 486 k-points, 131 bands, k·p interpolation between the k-points): 99 s on 4 vCPUs (AMD EPYC)."]}}